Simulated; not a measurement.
{"formula": "In2S3", "space_group": "Imm2", "property": "Raman spectrum", "method": {"name": "harmonic modes at Γ, from force constants by displacements in r²SCAN+rVV10, and Born charges and Raman tensors by perturbation theory in r²SCAN, with Placzek's formula for a powder's areas at 532 nm and 300 K, off resonance", "program": "The DFT code, with our own scripts for the modes, their symmetries and their areas", "known_error": "In our tests on 40 insulators, half of 110 measured Raman lines were met within 1.4%, and nine in ten within 7%; the line of largest area was the one that is measured strongest in 8 of 10 crystals (whose spectra we took from memory), and no efficiency was set against a measured one."}, "notes": ["Strongest means of largest area. Widths aren't calculated, and a narrow line may stand taller.", "Only a few kinds of bond are examined in naming a mode's motion, so it may also stretch others.", "Stability away from Γ wasn't calculated.", "The remaining notes are on the crystal's structure and ground state.", "The gap in r²SCAN+rVV10 is typically 20 to 30% too narrow, by our tests."], "caution": "Some of these results are doubtful; see the notes after them.", "values": {"lines_allowed_by_symmetry": 12, "strongest_line_cm-1": 208, "strongest_line_percent_of_area": 63, "strongest_line_efficiency_1e-9_per_cm_per_sr": 3000, "total_efficiency_1e-9_per_cm_per_sr": 4700, "lines": [{"frequency_cm-1": 45, "symmetry": "B1", "area_percent_of_strongest": null, "kinetic_energy_and_motion": "S 90%"}, {"frequency_cm-1": 66, "symmetry": "A2", "area_percent_of_strongest": 2, "kinetic_energy_and_motion": "In 88%"}, {"frequency_cm-1": 104, "symmetry": "B2", "area_percent_of_strongest": 15, "kinetic_energy_and_motion": "In 75%, S 25%"}, {"frequency_cm-1": 114, "symmetry": "A1", "area_percent_of_strongest": 2, "kinetic_energy_and_motion": "In 82%, S 18%"}, {"frequency_cm-1": 208, "symmetry": "A1", "area_percent_of_strongest": 100, "kinetic_energy_and_motion": "S 91%"}, {"frequency_cm-1": 243, "symmetry": "B2", "area_percent_of_strongest": 4, "kinetic_energy_and_motion": "S 67%, In 33%"}, {"frequency_cm-1": 261, "symmetry": "B1", "area_percent_of_strongest": "<1", "kinetic_energy_and_motion": "S 80%, In 20%; stretches In–S"}, {"frequency_cm-1": 285, "symmetry": "A2", "area_percent_of_strongest": "<1", "kinetic_energy_and_motion": "S 88%; stretches In–S"}, {"frequency_cm-1": 296, "symmetry": "A1", "area_percent_of_strongest": 4, "kinetic_energy_and_motion": "S 79%, In 21%; stretches In–S"}, {"frequency_cm-1": 308, "symmetry": "B2", "area_percent_of_strongest": 2, "kinetic_energy_and_motion": "S 90%; stretches In–S"}, {"frequency_cm-1": 338, "symmetry": "A1", "area_percent_of_strongest": 22, "kinetic_energy_and_motion": "S 82%, In 18%; stretches In–S"}, {"frequency_cm-1": 360, "symmetry": "B2", "area_percent_of_strongest": 3, "kinetic_energy_and_motion": "S 88%; stretches In–S"}], "optical_modes_by_where_symmetry_allows_them": {"Raman": "2A2", "Raman and infrared": "4A1 + 2B1 + 4B2"}, "mean_electronic_permittivity": 5.61}, "measured": ["Measured on In2S3 (I41/amd): electronic permittivity 6.5.", "Measured on In2S3 (β, I41/amd): electronic permittivity 6.5 (300 K, n-type)."], "structure": {"cell": {"a": 3.944, "b": 11.964, "c": 5.482}, "sites": [["In", "4d", 0, 0.1565, 0], ["S", "2a", 0, 0, 0.2718], ["S", "4d", 0, 0.3409, 0.2165]], "relaxed_in": "r²SCAN+rVV10", "starting_structure": "a calculated one from the Alexandria database"}, "ground_state": {"method": "r²SCAN+rVV10", "program": "dft", "energy_above_hull_meV_per_atom": 69, "magnetic_order": "none"}, "notes_on_the_results": {"notes": ["Its lines under 50 cm⁻¹ aren't counted among the strongest, in the shares or in the efficiencies. They lie close to the laser's own line, and their areas go nearly as the inverse square of an unsure frequency. As calculated, and in percent of the strongest line above 50 cm⁻¹, the area is 70 at 45 cm⁻¹.", "In the vibration at 208 cm⁻¹, with the largest move of an atom taken as 0.1 Å, the first-order changes of length include +0.01 to +0.05 Å for In–S (2.39 to 2.51 Å long, and changing most at 2.51).", "For the three strongest lines above 50 cm⁻¹, the sites with at least 15% of the kinetic energy are: S2 (83%) in the A1 line at 208 cm⁻¹; S1 (62%), S2 (20%) and In (18%) in the A1 line at 338 cm⁻¹; In (75%) and S2 (20%) in the B2 line at 104 cm⁻¹. An element's sites are numbered in the structure's order.", "With a least direct gap of only 1.26 eV in r²SCAN+rVV10, the Raman strengths are rough, and in our test a gap of 1.2 eV gave ZnO the wrong strongest line. They grow fast as a gap narrows, so any error in the gap shows in them, and a laser of 2.33 eV that is near the real gap, or above it, gives other strengths, by resonance.", "Polar modes are given at their transverse frequencies, with only the Raman area that is scattered within about 15 cm⁻¹ of those. Their longitudinal and oblique waves scatter at other frequencies, up to 386 cm⁻¹, and are left out of the lines, the total and the shares.", "The remaining notes are on the crystal's structure and ground state.", "The crystal lies 69 meV per atom above another structure of this formula, a measured one (COD 4000813) in space group I4_1/amd."]}, "run_times": {"this_property": ["r²SCAN+rVV10 finite-difference Γ-point phonons with their ground state, 2 runs (5 atoms): 38 s (200 k-points) and 82 s (648 k-points) on 16 vCPUs (Intel Xeon).", "r²SCAN DFPT permittivity and Born charges with their ground state (5 atoms, 200 k-points, further k-points of its own for the field's response): 35 s on 16 vCPUs (Intel Xeon).", "r²SCAN DFPT Raman tensors and χ⁽²⁾ with their ground state (5 atoms, 72 k-points, 576-point k-mesh for the density and further k-points of its own for the field's response): 3.5 min on 16 vCPUs (Intel Xeon).", "Together these used 98 vCPU-minutes."]}}